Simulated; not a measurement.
{"title": "Co-reactant's ligand exchange, on α-cristobalite SiO₂(101) with 4.9 single silanols per nm²: first Co(iPr-amd)₂ binds at O–H and loses iPr-amd as HiPr-amd; and in this step H₂ replaces the grafted group's iPr-amd with H, releasing HiPr-amd", "sort": "co-reactant's ligand exchange", "process": "Steps of this sort occur in a co-reactant's half-cycle of atomic layer deposition. These molecules and this surface are one of many combinations that were calculated for comparison, and need not be a working process.", "equation": "O–Co(iPr-amd)* + H₂ → O–CoH* + HiPr-amd", "notation": "A star marks what is bound to the surface. The atoms before a grafted atom count the surface's hydrogens that its ligands have taken, and it may be bonded to more. iPr-amd is N,N'-diisopropylacetamidinato.", "surface": "α-cristobalite SiO₂(101) with 4.9 single silanols per nm², carrying the product of O–H* + Co(iPr-amd)₂ → O–Co(iPr-amd)* + HiPr-amd. As first prepared, its Co atom was bonded to one O and one OH of the face's own", "molecules": ["Co(iPr-amd)₂, bis(N,N'-diisopropylacetamidinato)cobalt", "H₂, hydrogen", "HiPr-amd, N,N'-diisopropylacetamidine"], "series": [{"series": "on α-cristobalite SiO₂(101) with 4.9 single silanols per nm²: first M(iPr-amd)₂ binds at O–H and loses iPr-amd as HiPr-amd; and in this step H₂ replaces the grafted group's iPr-amd with H, releasing HiPr-amd", "what_changes": "the central atom M", "here": "Co"}, {"series": "on α-cristobalite SiO₂(101) with 4.9 single silanols per nm²: first CoL₂ binds at O–H and loses L as HL; and in this step H₂ replaces the grafted group's L with H, releasing HL", "what_changes": "the ligand L", "here": "iPr-amd"}, {"series": "on α-cristobalite SiO₂(101) with 4.9 single silanols per nm²: first Co(iPr-amd)₂ binds at O–H and loses iPr-amd as HiPr-amd; and in this step HY replaces the grafted group's iPr-amd with Y, releasing HiPr-amd", "what_changes": "the molecule HY", "here": "H₂"}], "method": {"slab": "The slab was cut from the bulk crystal, with two sheets of tetrahedra. Its lowest layers are held at the bulk's places, and their cut bonds are capped with H. Its top was annealed with the learned potential PET-MAD-S 1.6, and r²SCAN+rVV10 then chose among several forms. The cell has r²SCAN+rVV10's own lattice constants. For this record DFT relaxed all but the 40 held atoms of the slab's 139 (CoSi₃₂C₈H₃₂N₂O₆₄), in a periodic cell of 12.86 by 12.86 Å at 99° (1.63 nm²) that is 25 Å high.", "dft": "Plane-wave PAW DFT in our DFT code, with a cutoff of 540 eV (around which the plane waves fade out), the Γ point alone, Gaussian smearing of 0.01 eV and a dipole correction. Each gas is one molecule in a box, at the same cutoff. Structures were converged on r²SCAN+rVV10's own forces, to 0.03 eV/Å unless a doubt says otherwise, by our optimiser, in which a learned potential only chooses the next point. Each energy is then a single point with a search for lower electronic states, magnetic ones included. The values in HSE06-D3(BJ), rev-vdW-DF2, RPBE and ωB97M-V are such single points on r²SCAN+rVV10's structures, and not those methods' own minima or saddles. RPBE has no dispersion term, so can put a state that dispersion binds, as it does a large adsorbed molecule, far too high.", "search": "Paths were searched with the potential PET-MAD (PET-MAD-S 1.6, learned from r²SCAN without spin), with D3(BJ) added. From 2 choices of reacting atoms it relaxed 233 poses with the bonds half made, tried to climb from 21 of them to saddles, and drove the bonds from 20 other starts, and found 40 paths, repeats included. A second learned potential made 129 further searches for saddles and relaxed 200 poses of the adsorbed gas. The path that is given began as the second potential's proposal. 6 of the lowest paths were then tried in DFT. The record gives one that runs downhill from the gas if there is one, and otherwise the lowest, preferring those without side reactions. Each saddle has a negative curvature in DFT, and was followed down on both sides. A lower path, or another reaction altogether, may exist. Any barrier between the gas and the path's start wasn't searched for in DFT.", "zero_point_terms": "They are harmonic, from the vibrations of 13 atoms at and around the reacting bonds, with all the others held. Each is for r²SCAN+rVV10's own states, and needn't suit a method whose value is between others. None is given for a value whose free molecule isn't wholly among those atoms.", "warnings": "The optimiser's points go through the program's interface for dynamics, which can warn of a trajectory's energy whenever the search jumps to an unrelated structure. A real change of electronic state at a given structure shows against its single point, and is then listed as a doubt."}, "known_errors": ["This sort of step missed our check against measurements. Against 4 measured apparent activation energies, of silanes with silica's OH and of water with Al–CH₃, with zero-point terms added, r²SCAN+rVV10 was off by 0.27 eV on average (31% of their mean size), and too low in 2. On the same structures the error was 0.26 eV (30%) in HSE06-D3(BJ), 0.28 eV (33%) in rev-vdW-DF2, 0.48 eV (56%) in RPBE. Of 5 differences over 0.3 eV between those cases, r²SCAN+rVV10 had the right sign in 3, and was off by 0.45 eV (55%) on average. One reference was measured in supercritical CO₂, and one is our slope through two measured rates. No barrier of a metal precursor, or on a nitride, was checked. As a rough test of energies, one molecule's ligand exchanges in r²SCAN+rVV10 released this share of a whole cycle's measured heat, which includes the film's condensation: 72% for Al₂O₃.", "In 97 random steps of this kind, searched with one potential, a second search with twice the tries found a path more than 0.1 eV lower, or one with no barrier, in 16, where barriers averaged 0.9 eV. Three slower ones hadn't ended, and neither search can find a mechanism that wasn't among its routes.", "On our structures, mostly of non-metals, VASP's single points repeated 133 of r²SCAN+rVV10's barriers to 0.008 eV on average (1% of their mean size), and 159 reaction energies to 0.012 eV (1%). A finer k-mesh moved such values by under 0.01 eV on average (under 1%), and by 0.17 eV at most.", "Energies are electronic ones, extrapolated to no smearing, with no zero-point, thermal or entropy terms and no spin–orbit coupling. They hold for this slab and coverage, and the slab's size wasn't varied for this case."], "doubts": ["Some of these results are doubtful; see the notes after them."], "reacting_bonds": {"site_and_mechanism": "at the grafted Co, with the molecule's hydrogen going straight to the iPr-amd", "bonds_to_form": ["H141–N116", "Co112–H140"], "bonds_to_break": ["H140–H141"], "bonds_free_to_break_or_stay": ["Co112–N116", "Co112–N119"]}, "outcome": "One saddle was found on the path. The path's largest rise is from the path's end to the products apart.", "values": [{"quantity": "barrier", "definition": "The energy of the saddle less that of the adsorbed complex. The path itself starts 0.14 eV above the latter, and no barrier between those two was calculated.", "eV": {"r²SCAN+rVV10": 0.46, "HSE06-D3(BJ)": 0.58, "rev-vdW-DF2": 0.5, "RPBE": 0.6, "ωB97M-V": 0.7}, "agreement": "The slab's 4 methods with dispersion span 0.24 eV, or 52% of r²SCAN+rVV10's value.", "zero_point_term_to_add_eV": {"r²SCAN+rVV10": 0.04}}, {"quantity": "saddle's energy from the gas", "definition": "The energy of the saddle less that of the reactants apart. It's negative where the saddle lies below the gas's level.", "eV": {"r²SCAN+rVV10": 0.41, "HSE06-D3(BJ)": 0.5, "rev-vdW-DF2": 0.44, "RPBE": 0.66, "ωB97M-V": 0.62}, "agreement": "The slab's 4 methods with dispersion agree on the sign, and span 0.21 eV, or 51% of r²SCAN+rVV10's value. RPBE, without dispersion, has the same sign as r²SCAN+rVV10.", "zero_point_term_to_add_eV": {"r²SCAN+rVV10": 0.1}}, {"quantity": "reverse barrier", "definition": "The energy of the saddle less that of the path's end.", "eV": {"r²SCAN+rVV10": 0.59, "HSE06-D3(BJ)": 0.63, "rev-vdW-DF2": 0.57, "RPBE": 0.56, "ωB97M-V": 0.8}, "agreement": "The slab's 4 methods with dispersion span 0.23 eV, or 39% of r²SCAN+rVV10's value.", "zero_point_term_to_add_eV": {"r²SCAN+rVV10": -0.13}}, {"quantity": "largest rise", "definition": "Each method's own largest rise from one state to a later one, between the reactants and the products, among the states that it calculated. In r²SCAN+rVV10 it's from the path's end to the products apart.", "eV": {"r²SCAN+rVV10": 1.86, "HSE06-D3(BJ)": 1.74, "rev-vdW-DF2": 1.7, "RPBE": 0.66, "ωB97M-V": 1.81}, "agreement": "The slab's 4 methods with dispersion span 0.16 eV, or 9% of r²SCAN+rVV10's value."}, {"quantity": "adsorption energy", "definition": "The energy of the adsorbed complex less that of the reactants apart. It's negative where the gas binds, before it reacts. Only places near the reacting sites were searched.", "eV": {"r²SCAN+rVV10": -0.06, "HSE06-D3(BJ)": -0.08, "rev-vdW-DF2": -0.06, "RPBE": 0.06, "ωB97M-V": -0.08}, "agreement": "The slab's 4 methods with dispersion agree on the sign, and span 0.02 eV. RPBE, without dispersion, has the opposite sign to r²SCAN+rVV10.", "zero_point_term_to_add_eV": {"r²SCAN+rVV10": 0.06}}, {"quantity": "reaction energy", "definition": "The energy of the products apart less that of the reactants apart. It's negative where the step releases energy. The surface after was relaxed from this path's end, and may not be in its lowest form.", "eV": {"r²SCAN+rVV10": 1.68, "HSE06-D3(BJ)": 1.61, "rev-vdW-DF2": 1.57, "RPBE": 0.5, "ωB97M-V": 1.63}, "agreement": "The slab's 4 methods with dispersion agree on the sign, and span 0.11 eV, or 7% of r²SCAN+rVV10's value. RPBE, without dispersion, has the same sign as r²SCAN+rVV10."}, {"quantity": "reaction energy to the lowest product found", "definition": "The same equation's energy, to the lowest product of a separate search over sites and conformers, which a learned potential proposed and DFT relaxed. No path to that product was calculated. This case's series take this value. Its route or site, before it relaxed: at the grafted Co, with the molecule's hydrogen going straight to the iPr-amd. In it Co112 is bonded to H140, O98 and O104; H140 is bonded to Co112.", "eV": {"r²SCAN+rVV10": 1.47, "HSE06-D3(BJ)": 1.43, "rev-vdW-DF2": 1.38, "RPBE": 0.43, "ωB97M-V": 1.48}, "agreement": "The slab's 4 methods with dispersion agree on the sign, and span 0.10 eV, or 7% of r²SCAN+rVV10's value. RPBE, without dispersion, has the same sign as r²SCAN+rVV10."}, {"quantity": "reaction energy before anything leaves", "definition": "The energy of the path's end less that of the reactants apart.", "eV": {"r²SCAN+rVV10": -0.19, "HSE06-D3(BJ)": -0.13, "rev-vdW-DF2": -0.13, "RPBE": 0.1, "ωB97M-V": -0.18}, "agreement": "The slab's 4 methods with dispersion agree on the sign, and span 0.06 eV, or 32% of r²SCAN+rVV10's value. RPBE, without dispersion, has the opposite sign to r²SCAN+rVV10.", "zero_point_term_to_add_eV": {"r²SCAN+rVV10": 0.23}}, {"quantity": "desorption energy of what leaves", "definition": "The energy of the products apart less that of the path's end. It includes the surface's relaxation afterwards, and no barrier to it was searched for.", "eV": {"r²SCAN+rVV10": 1.86, "HSE06-D3(BJ)": 1.74, "rev-vdW-DF2": 1.7, "RPBE": 0.41, "ωB97M-V": 1.81}, "agreement": "The slab's 4 methods with dispersion agree on the sign, and span 0.16 eV, or 9% of r²SCAN+rVV10's value. RPBE, without dispersion, has the same sign as r²SCAN+rVV10."}], "rate_constants": {"about": "log₁₀ of rates in s⁻¹ over one saddle at one site, by harmonic transition-state theory. Each takes its method's energies, and r²SCAN+rVV10's quantum vibrations of the atoms that the zero-point terms cover, with those under 50 cm⁻¹ raised to that. The spread is that of the methods with dispersion. It isn't the whole error, since tunnelling, other paths, anharmonic motion and the other atoms' entropy are left out. None is given where a barrier is too low for the theory, or from a molecule that the method binds by under 3kT. They haven't been checked against measurements, and aren't rates of growth or etching.", "tables": [{"of": "From the gas over the saddle. It's for a free site and an ideal gas at 1 Torr, and holds while adsorbed molecules mostly desorb again. None is given where they would mostly fill the site. The products lie above this saddle, so the whole step can be far slower.", "rates": [{"celsius": 100, "log10_per_second": {"r²SCAN+rVV10": -2.2, "HSE06-D3(BJ)": -3.5, "rev-vdW-DF2": -2.7, "RPBE": -5.7, "ωB97M-V": -5.1}, "spread_in_decades": 2.9}, {"celsius": 200, "log10_per_second": {"r²SCAN+rVV10": -1.0, "HSE06-D3(BJ)": -2.0, "rev-vdW-DF2": -1.4, "RPBE": -3.7, "ωB97M-V": -3.3}, "spread_in_decades": 2.3}, {"celsius": 300, "log10_per_second": {"r²SCAN+rVV10": -0.2, "HSE06-D3(BJ)": -1.0, "rev-vdW-DF2": -0.5, "RPBE": -2.4, "ωB97M-V": -2.1}, "spread_in_decades": 1.9}, {"celsius": 400, "log10_per_second": {"r²SCAN+rVV10": 0.4, "HSE06-D3(BJ)": -0.3, "rev-vdW-DF2": 0.1, "RPBE": -1.5, "ωB97M-V": -1.2}, "spread_in_decades": 1.6}]}, {"of": "Backwards from the path's end over the saddle. The molecule can desorb instead, so this doesn't rank gases by how readily they react.", "rates": [{"celsius": 100, "log10_per_second": {"r²SCAN+rVV10": 6.6, "HSE06-D3(BJ)": 6.1, "rev-vdW-DF2": 6.9, "RPBE": 7.0, "ωB97M-V": 3.8}, "spread_in_decades": 3.1}, {"celsius": 200, "log10_per_second": {"r²SCAN+rVV10": 8.0, "HSE06-D3(BJ)": 7.6, "rev-vdW-DF2": 8.2, "RPBE": 8.3, "ωB97M-V": 5.8}, "spread_in_decades": 2.4}, {"celsius": 300, "log10_per_second": {"r²SCAN+rVV10": 8.9, "HSE06-D3(BJ)": 8.5, "rev-vdW-DF2": 9.1, "RPBE": 9.1, "ωB97M-V": 7.1}, "spread_in_decades": 2.0}, {"celsius": 400, "log10_per_second": {"r²SCAN+rVV10": 9.5, "HSE06-D3(BJ)": 9.2, "rev-vdW-DF2": 9.7, "RPBE": 9.7, "ωB97M-V": 8.0}, "spread_in_decades": 1.7}]}]}, "states": {"about": "All of these are r²SCAN+rVV10's, unless a key names another method. An atom's number is its place in the cell, and a bonded neighbour is any atom within about 1.3 times the sum of the covalent radii, which at a saddle can be a mere contact. Energies count from the surface before the step, with any arriving gas far away. An imaginary wavenumber is from DFT's curvature along a direction that the optimiser's model gave, so its size is a lower limit. Stiff vibrations are the harmonic ones above 1300 cm⁻¹, of the atoms around the reacting bonds alone. Atoms' moments are Hirshfeld's. A slab's gap and edges are those of the whole thin slab at its k-points, surface states and underside included, so they aren't the material's own. Where a molecule has no bound empty level, its LUMO is a state of its box. The dipole is the whole cell's, and is positive where its positive end is on top.", "in_order": [{"state": "the surface before the step", "is": "a minimum", "lengths_Å": {"Co112–N116": 1.99, "Co112–N119": 2.05}, "stiff_vibrations_per_cm": [1303, 1314, 1352, 1440, 1512, 2962, 3031, 3663], "bonded_neighbours_Å": {"Co112": "O98 1.86, O104 2.14, N116 1.99, N119 2.05", "N116": "C117 1.32, C114 1.45, Co112 1.99", "N119": "C117 1.35, C120 1.47, Co112 2.05"}, "bader_charges_e": {"Co112": 1.29, "N116": -1.3, "N119": -1.27}, "moments_muB": {"cell": 3.0, "Co112": 2.63}, "gap_eV": {"r²SCAN+rVV10": 2.11, "HSE06-D3(BJ)": 4.24}, "band_edges_from_the_vacuum_eV": {"r²SCAN+rVV10": {"highest_filled": -4.56, "lowest_empty": -2.45}, "HSE06-D3(BJ)": {"highest_filled": -5.48, "lowest_empty": -1.24}}, "dipole_e_Å": 0.5}, {"state": "the arriving gas", "is": "a molecule of H₂", "lengths_Å": {"H140–H141": 0.74}, "stiff_vibrations_per_cm": [4432], "bonded_neighbours_Å": {"H140": "H141 0.74", "H141": "H140 0.74"}, "bader_charges_e": {"H140": 0.0, "H141": 0.0}, "homo_lumo_gap_eV": {"r²SCAN+rVV10": 10.91, "HSE06-D3(BJ)": 11.49}}, {"state": "the adsorbed complex", "is": "a minimum off the path, the lowest that was found with the gas whole, which may lie at another site", "energy_eV": -0.06, "lengths_Å": {"H140–H141": 0.74, "H140–O97": 2.63, "H141–Si64": 3.37}, "bonded_neighbours_Å": {"Si64": "O69 1.60, O68 1.62, O48 1.62, O88 1.62", "O97": "H101 0.97, Si73 1.64", "H140": "H141 0.74", "H141": "H140 0.74"}, "bader_charges_e": {"Si64": 3.36, "O97": -1.46, "H140": 0.0, "H141": 0.0, "sum over the atoms from the gas": 0.0}, "moments_muB": {"cell": 3.0, "Co112": 2.63}, "gap_eV": {"r²SCAN+rVV10": 2.11, "HSE06-D3(BJ)": 4.24}, "dipole_e_Å": 0.5}, {"state": "the path's start", "is": "a minimum", "energy_eV": 0.08, "lengths_Å": {"H141–N116": 2.35, "Co112–H140": 2.05, "H140–H141": 0.76, "Co112–N116": 2.1, "Co112–N119": 2.01}}, {"state": "the saddle", "is": "a saddle", "energy_eV": 0.41, "lengths_Å": {"H141–N116": 1.42, "Co112–H140": 1.71, "H140–H141": 0.98, "Co112–N116": 2.39, "Co112–N119": 2.0}, "angles_deg": {"H140–H141–N116": 167, "Co112–N116–H141": 47, "H141–H140–Co112": 77, "N116–Co112–H140": 69, "N119–Co112–H140": 102}, "imaginary_wavenumber_per_cm": 906, "bonded_neighbours_Å": {"Co112": "H140 1.71, H141 1.76, O98 1.88, O104 2.14, N119 2.00", "N116": "C117 1.32, C114 1.45", "N119": "C117 1.35, C120 1.47, Co112 2.00", "H140": "H141 0.98, Co112 1.71", "H141": "H140 0.98, Co112 1.76"}, "bader_charges_e": {"Co112": 1.25, "N116": -1.27, "N119": -1.27, "H140": -0.33, "H141": 0.29}, "moments_muB": {"cell": 3.0, "Co112": 2.58}, "gap_eV": {"r²SCAN+rVV10": 2.2, "HSE06-D3(BJ)": 4.41}, "dipole_e_Å": 0.5}, {"state": "the path's end", "is": "a minimum", "energy_eV": -0.19, "lengths_Å": {"H141–N116": 1.02, "Co112–H140": 1.59, "H140–H141": 2.02, "Co112–N116": 2.84, "Co112–N119": 2.01}, "bonded_neighbours_Å": {"Co112": "H140 1.59, O98 1.94, O104 2.15, N119 2.01", "N116": "H141 1.02, C117 1.35, C114 1.47", "N119": "C117 1.31, C120 1.47, Co112 2.01", "H140": "Co112 1.59", "H141": "N116 1.02"}, "bader_charges_e": {"Co112": 1.1, "N116": -1.23, "N119": -1.27, "H140": -0.45, "H141": 0.42}, "moments_muB": {"cell": 3.0, "Co112": 2.61}, "gap_eV": {"r²SCAN+rVV10": 2.42, "HSE06-D3(BJ)": 4.1}, "dipole_e_Å": 0.48}, {"state": "the surface after the step", "is": "a minimum", "lengths_Å": {"Co112–H140": 1.55}, "stiff_vibrations_per_cm": [1874, 3752], "bonded_neighbours_Å": {"Co112": "H140 1.55, O98 1.86, O104 2.08", "H140": "Co112 1.55"}, "bader_charges_e": {"Co112": 1.06, "H140": -0.38}, "moments_muB": {"cell": 3.0, "Co112": 2.72}, "gap_eV": {"r²SCAN+rVV10": 2.22, "HSE06-D3(BJ)": 4.3}, "band_edges_from_the_vacuum_eV": {"r²SCAN+rVV10": {"highest_filled": -6.01, "lowest_empty": -3.79}, "HSE06-D3(BJ)": {"highest_filled": -7.05, "lowest_empty": -2.75}}, "dipole_e_Å": -0.24}, {"state": "the leaving gas", "is": "a molecule of C₈H₁₈N₂", "lengths_Å": {"H141–N116": 1.01}, "stiff_vibrations_per_cm": [1349, 1366, 1513, 1669, 2943, 3055, 3608], "bonded_neighbours_Å": {"N116": "H141 1.01, C117 1.37, C114 1.46", "N119": "C117 1.28, C120 1.45", "H141": "N116 1.01"}, "bader_charges_e": {"N116": -1.21, "N119": -1.26, "H141": 0.38}, "homo_lumo_gap_eV": {"r²SCAN+rVV10": 4.92, "HSE06-D3(BJ)": 5.2}}]}, "structures": {"about": "Positions in Å of the reacting groups and the atoms that hold them, with the vacuum along +z. The slab is periodic in its plane, so two bonded atoms may be printed a cell apart. The minima and saddles are r²SCAN+rVV10's.", "the path's start": "O98 1.48 11.21 13.86; O104 4.68 11.51 14.15; Co112 2.70 11.84 15.14; C113 -0.11 10.20 16.88; C114 -0.07 11.72 17.00; C115 -1.11 12.36 16.08; N116 1.26 12.17 16.63; C117 1.75 13.35 16.88; C118 1.18 14.37 17.82; N119 2.83 13.60 16.09; C120 3.81 14.61 16.47; C121 4.70 14.94 15.28; C122 4.67 14.12 17.64; H123 0.12 9.91 15.85; H124 -1.11 9.82 17.13; H125 0.61 9.73 17.55; H126 -0.29 11.99 18.04; H127 -2.11 11.99 16.29; H128 -1.11 13.45 16.22; H129 -0.85 12.14 15.04; H130 0.86 15.25 17.26; H131 0.32 13.97 18.36; H132 1.93 14.70 18.54; H133 3.29 15.53 16.77; H134 5.37 15.77 15.52; H135 5.32 14.08 15.02; H136 4.11 15.23 14.41; H137 5.39 14.89 17.95; H138 4.06 13.86 18.51; H139 5.22 13.23 17.34; H140 3.42 10.18 16.10; H141 2.93 10.51 16.58", "the saddle": "O98 1.50 11.32 13.81; O104 4.67 11.50 14.14; Co112 2.78 11.73 15.12; C113 -0.36 10.10 16.97; C114 -0.29 11.61 17.07; C115 -1.27 12.27 16.10; N116 1.07 12.02 16.76; C117 1.56 13.24 16.88; C118 0.94 14.31 17.72; N119 2.66 13.45 16.12; C120 3.59 14.53 16.46; C121 4.52 14.80 15.29; C122 4.40 14.19 17.71; H123 -0.10 9.78 15.96; H124 -1.37 9.74 17.20; H125 0.34 9.62 17.67; H126 -0.55 11.91 18.10; H127 -2.29 11.91 16.27; H128 -1.26 13.35 16.21; H129 -0.97 12.02 15.07; H130 0.66 15.16 17.09; H131 0.06 13.95 18.24; H132 1.65 14.68 18.46; H133 3.01 15.45 16.65; H134 5.15 15.67 15.49; H135 5.18 13.94 15.13; H136 3.97 14.99 14.37; H137 5.07 15.00 17.97; H138 3.76 13.98 18.57; H139 5.00 13.29 17.51; H140 2.93 10.58 16.38; H141 2.11 11.08 16.61", "the path's end": "O98 1.42 11.57 13.75; O104 4.69 11.45 14.12; Co112 2.78 11.33 15.11; C113 -1.00 9.62 16.57; C114 -0.87 11.12 16.81; C115 -1.57 11.91 15.72; N116 0.56 11.42 16.87; C117 1.13 12.64 16.94; C118 0.39 13.73 17.66; N119 2.31 12.80 16.40; C120 3.09 14.01 16.72; C121 4.08 14.31 15.60; C122 3.84 13.80 18.03; H123 -0.57 9.36 15.60; H124 -2.05 9.33 16.55; H125 -0.49 9.05 17.34; H126 -1.32 11.35 17.79; H127 -2.61 11.61 15.62; H128 -1.56 12.98 15.93; H129 -1.05 11.75 14.77; H130 0.20 14.56 16.98; H131 -0.55 13.37 18.05; H132 0.99 14.11 18.49; H133 2.41 14.86 16.81; H134 4.59 15.26 15.80; H135 4.83 13.53 15.53; H136 3.57 14.41 14.64; H137 4.42 14.69 18.29; H138 3.16 13.59 18.86; H139 4.52 12.96 17.94; H140 2.90 9.91 15.81; H141 1.18 10.69 16.50"}, "notes_on_the_results": {"doubts": ["The path was built on another form of the surface, to which the potential relaxed it. In DFT that lies 0.41 eV above the prepared one, whose place it takes as the reference.", "The search met a form of the surface 0.41 eV below the one that it began from, and energies count from the lower. A state that doesn't share that form may be too high by about as much."]}, "run_times": ["search for the lowest product with the learned potential PET-MAD and D3(BJ), 2 runs (141 to 167 atoms): 807 to 1,421 s each on 16 vCPUs (AMD EPYC).", "first guesses at the step's saddles with the learned potential PET-MAD and D3(BJ), 2 runs (141 to 167 atoms): 736 to 928 s each on 16 vCPUs (AMD EPYC).", "relaxations with a learned potential, and not DFT, 3 runs (113 to 141 atoms): 34 to 43 s each on one shared H100.", "checks of the proposed structures with the learned potential PET-MAD and D3(BJ), 3 runs (141 to 167 atoms): 200 to 642 s each on 8 vCPUs (AMD EPYC, Intel Xeon).", "r²SCAN+rVV10 relaxation in our DFT code, with the learned potential PET-MAD choosing the steps, 18 runs (112 to 141 atoms): 32 to 1,478 s each on 16 vCPUs (AMD EPYC, Intel Xeon).", "r²SCAN+rVV10 single point in our DFT code, with a search for lower electronic states, 21 runs (112 to 141 atoms): 43 to 945 s each on 16 vCPUs (AMD EPYC, AMD EPYC 9755, Intel Xeon, Intel Xeon 6975P-C, Intel Xeon Platinum 8488C).", "r²SCAN+rVV10 relaxation of a molecule in our DFT code, with the learned potential PET-MAD choosing the steps, 2 runs (55 atoms): 371 to 1,177 s each on 16 vCPUs (AMD EPYC).", "r²SCAN+rVV10 single point of a molecule in our DFT code, with a search for lower electronic states (55 atoms): 146 s on 16 vCPUs (Intel Xeon).", "search for the step's paths with the learned potential PET-MAD and D3(BJ) (141 atoms): 9,316 s on 16 vCPUs (AMD EPYC).", "searches for saddles and their ends with a learned potential, and not DFT, 3 runs (141 atoms): 29 to 99 s each on one shared H100.", "turning groups about their bonds, with no energies: 3 s on 4 vCPUs (AMD EPYC).", "r²SCAN+rVV10 relaxation of a molecule in our DFT code, with the learned potential PET-MAD choosing the steps, 3 runs (2 to 28 atoms): 12 to 62 s each on 8 vCPUs (AMD EPYC).", "r²SCAN+rVV10 single point of a molecule in our DFT code, with a search for lower electronic states, 3 runs (2 to 28 atoms): 14 to 45 s each on 8 vCPUs (AMD EPYC).", "r²SCAN+rVV10 search for saddles and their ends in our DFT code, with the learned potential PET-MAD choosing the steps (141 atoms): 4,041 s on 16 vCPUs (AMD EPYC).", "rev-vdW-DF2 single point in our DFT code, with a search for lower electronic states, 2 runs (113 to 139 atoms): 77 to 106 s each on 16 vCPUs (AMD EPYC).", "RPBE single point in our DFT code, with a search for lower electronic states, 2 runs (113 to 139 atoms): 59 to 99 s each on 16 vCPUs (AMD EPYC, Intel Xeon).", "HSE06-D3(BJ) single point in our DFT code, with a search for lower electronic states, 2 runs (113 to 139 atoms): 22 to 28 s each on one H100.", "ωB97M-V single point in our DFT code, with a search for lower electronic states, 2 runs (113 to 139 atoms): 58 to 63 s each on one H100.", "rev-vdW-DF2 single point of a molecule in our DFT code, with a search for lower electronic states, 2 runs (2 to 28 atoms): 13 to 62 s each on 8 vCPUs (AMD EPYC, Intel Xeon).", "RPBE single point of a molecule in our DFT code, with a search for lower electronic states, 2 runs (2 to 28 atoms): 9 to 24 s each on 8 vCPUs (AMD EPYC, Intel Xeon).", "HSE06-D3(BJ) single point of a molecule in our DFT code, with a search for lower electronic states (2 atoms): 14 s on 8 vCPUs (AMD EPYC).", "ωB97M-V single point of a molecule in our DFT code, with a search for lower electronic states (2 atoms): 34 s on 8 vCPUs (AMD EPYC).", "HSE06-D3(BJ) single point of a molecule in our DFT code, with a search for lower electronic states (28 atoms): 18 s on one H100.", "ωB97M-V single point of a molecule in our DFT code, with a search for lower electronic states (28 atoms): 17 s on one H100.", "rev-vdW-DF2 single points on 4 structures in our DFT code, with a search for lower electronic states (141 atoms): 407 s on 16 vCPUs (Intel Xeon).", "RPBE single points on 4 structures in our DFT code, with a search for lower electronic states (141 atoms): 284 s on 16 vCPUs (AMD EPYC).", "HSE06-D3(BJ) single points on 4 structures in our DFT code, with a search for lower electronic states (141 atoms): 104 s on one H100.", "ωB97M-V single points on 4 structures in our DFT code, with a search for lower electronic states (141 atoms): 275 s on one H100.", "r²SCAN+rVV10 force constants by finite differences in our DFT code, 5 runs (113 to 141 atoms): 825 to 3,106 s each on 16 vCPUs (AMD EPYC, Intel Xeon).", "r²SCAN+rVV10 force constants by finite differences in our DFT code, 2 runs (2 to 28 atoms): 28 to 804 s each on 8 vCPUs (AMD EPYC, AMD EPYC 9755)."]}